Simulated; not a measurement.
{"formula": "CaLa2GaN", "space_group": "P4/mmm", "property": "optical response and colour of a metal", "method": {"name": "r²SCAN+rVV10", "program": "dft", "known_error": "In our tests on 21 metals, its reflectance near 633 nm missed the measured one by 4 percentage points in the median, but by 19 to 28 in copper, TiN and AuAl₂, and in an earlier test by 38 in VN."}, "notes": ["The spectrum is that of independent particles, without local fields or spin–orbit coupling. The free electrons' damping isn't calculated, but taken as 0.1 eV. The transitions between bands are smeared by 0.1 eV, and their lifetimes, which would smooth peaks and dips, are left out.", "A reflectance is a flat surface's at normal incidence, and the colour is that of its mirror reflection in daylight. They and ε are means over polarisations. The film is free-standing and has that mean ε, and the sunlight is AM1.5G. The sphere is far smaller than the wavelength, and a value for a range is a mean over photon energy.", "r²SCAN+rVV10 misplaces the f levels of La, so the transitions from or to them are unreliable.", "The lowest plasmon is taken as the first energy at which ε₁ rises through zero with an ε₂ under 2, or under 5 if that zero is sharp. The strongest peak of energy loss can lie far higher. Over 8 eV ε₁ often grazes zero, so the plasmon can be many eV wide, and another zero could have counted. Its energy hasn't been tested against measurement."], "values": {"unscreened_plasma_energy_of_free_electrons_eV": 1.94, "least_unscreened_plasma_energy_over_polarisations_eV": 1.88, "polarisation_of_plasmon_and_onset": "none, as they are those of the mean ε", "lowest_plasmon_eV": 11.13, "interband_onset_eV": null, "reflectance_percent": {"450 nm": 46, "550 nm": 48, "633 nm": 48, "650 nm": 47}, "permittivity_at_633_nm": {"ε1": 5.7, "ε2": 18}, "interband_ε2": {"0.5 eV": 32, "0.75 eV": 19, "1 eV": 15, "1.25 eV": 16, "1.5 eV": 16, "2 eV": 18, "3 eV": 8.6, "5 eV": 9.1}, "colour_CIELAB": {"L*": 75, "a*": 0, "b*": 3, "C*": 3}, "sunlight_absorbed_by_an_opaque_piece_percent": 54, "daylight_through_a_10_nm_film_percent": 29, "width_of_hyperbolic_range_eV": 0.0, "absorption_of_a_small_sphere_in_water_um2_per_um3": {"400 to 700 nm": 20, "700 to 1350 nm": 5.9}, "mean_interband_ε2_from_800_to_2500_nm": 18}, "structure": {"cell": {"a": 5.063, "c": 4.819}, "sites": [["Ca", "1a", 0, 0, 0], ["La", "2e", 0, 0.5, 0.5], ["Ga", "1c", 0.5, 0.5, 0], ["N", "1b", 0, 0, 0.5]], "relaxed_in": "r²SCAN+rVV10", "starting_structure": "a calculated one from the Alexandria database"}, "ground_state": {"method": "r²SCAN+rVV10", "program": "dft", "energy_above_hull_meV_per_atom": 0, "magnetic_order": "none"}, "notes_on_the_results": {"notes": ["The free electrons' plasma energy is 1.94 eV (2.0 across c and 1.9 along c). The mean ε₁ first rises through zero at 0.29 eV, but with an ε₂ of 54 that is too damped to count as a plasmon. The lowest zero that is sharp, or has little loss, is the plasmon at 11.13 eV. By axis, the lowest plasmons are: none under 8 eV (a zero at 0.32 eV is too damped) across c and 7.90 eV (a zero at 0.24 eV is too damped) along c.", "Up to 8 eV, the mean ε₂ of the transitions between bands has local peaks of 9.0 at 4.8 eV and 3.9 at 6.8 eV. It is already over 1 at 0.3 eV, the lowest energy that is looked at, so no onset is given. A clear window, in which it stays under 1 just above the plasmon, is looked for only where the plasmon lies under 5 eV.", "Between 0.5 and 5 eV, a small sphere of it in water absorbs with its most prominent peak at 3.84 eV, where its cross-section for each volume is 46 μm² per μm³ and ε is 0.56 + 5.5i for the polarisation that absorbs most. By 5 eV that cross-section has risen further, to 60. The sphere's plasmon needs ε₁ near −3.5 and a small ε₂.", "From 4.46 eV to 4.87 eV, ε₁ is negative for one polarisation and positive for another, and that is the widest of several such stretches. But to count as hyperbolic it has to be larger in size than ε₂ in both, and no such range is 0.05 eV wide. Within that stretch it comes nearest at 4.62 eV, where ε is 2.4 + 9.5i across c and −2.0 + 8.0i along c."]}, "run_times": {"this_property": ["r²SCAN+rVV10 single point with independent-particle optics (5 atoms, 490 k-points, 64 empty bands): 9.1 min on 4 vCPUs (AMD EPYC)."]}}